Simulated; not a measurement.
{"formula": "Cu3Au5", "space_group": "P4/mmm", "property": "Bader charges", "method": {"name": "r²SCAN, with Bader's analysis of the density", "program": "our DFT code", "known_error": "In our tests on over 100 crystals, our DFT code's and VASP's mean charges of an element differed by 0.01 e in the median, and by about 0.3 e at most, in perchlorates, where our DFT code's match a calculation with all the electrons."}, "notes": ["Sites are numbered by element in the order of the structure's list, and are given only where an element's atoms differ by 0.05 e or more.", "A Bader charge is not an oxidation state: in a salt it's usually smaller, and in an alloy it also counts how the atoms share the space.", "Our own script averages the atoms' charges, and gives any maximum of the density on a bond between two like atoms of a non-metal or metalloid to those atoms.", "Electrons between the atoms, as in an electride, count as an atom's unless the density has a maximum there.", "The values leave out spin–orbit coupling."], "values": {"mean_charges_e": {"Cu": 0.38, "Au": -0.23}, "charges_of_unlike_sites_e": {"Au1": -0.35, "Au2": -0.2, "Au3": -0.19}, "mean_basin_volumes_Å3": {"Cu": 10.9, "Au": 17.9}}, "structure": {"cell": {"a": 2.848, "c": 15.102}, "sites": [["Cu", "1a", 0, 0, 0], ["Cu", "2h", 0.5, 0.5, 0.3808], ["Au", "1b", 0, 0, 0.5], ["Au", "2g", 0, 0, 0.2634], ["Au", "2h", 0.5, 0.5, 0.1176]], "relaxed_in": "r²SCAN", "starting_structure": "a calculated one from the Alexandria database"}, "ground_state": {"method": "r²SCAN", "program": "our DFT code", "energy_above_hull_meV_per_atom": 0, "magnetic_order": "none"}, "run_times": {"this_property": ["Our DFT code, r²SCAN single point with Bader charges (8 atoms, 864 k-points): 24 s on 4 vCPUs (AMD EPYC)."]}}